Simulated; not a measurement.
{"material": "amorphous SiO₂", "defect": "Cd in place of Si", "method": "These results are calculated by density functional theory, in the hybrid HSE06 unless a key names another functional. The film is modelled by 6 periodic cells, with no surface, which were chosen from 12 for a low energy, a wide gap and few dangling bonds. First the learned potential PET-MAD-S 1.6 quenched them from the melt at about 80 K/ps, with springs to keep hot anions from pairing. r²SCAN then aged each by keeping whichever of over 100 local disturbances lowered it, and r²SCAN+rVV10 relaxed it to zero stress. Plain r²SCAN then relaxed its atoms once more. Each site is a random Si atom of a cell. The film only relaxes about the defect, and isn't melted or annealed with it, so an impurity that was there during growth may be bonded otherwise. Our plane-wave PAW DFT code relaxed each charge at fixed volume and spin, first in r²SCAN (500 eV) from distorted starts and from the neighbouring charges' structures, and then in HSE06 (450 eV) from the best of those, at the k-point (¼, ¼, ¼), with Γ too for the band edges. Spin–orbit coupling and zero-point motion are left out. Charged cells have Kumagai and Oba's correction, and vertical levels that of Gake et al., both in our own code, with the film's dielectric constants from perturbation theory in r²SCAN, at Γ in one to three of its cells.", "known_error": "In our tests, mostly on vacancies, H and main-group guests in oxides and nitrides, a site's thermodynamic level in HSE06 moved by 0.05 eV in VASP at the same structures (root mean square), by 0.2 in a cell four times as large, and by 0.2 with 60% more starts, which moved a mean of six sites by 0.1. Most hardly moved, and a few by 1 eV or more. Those starts moved HSE06's vertical levels by 0.4 eV, and formation energies in both HSE06 and r²SCAN by 0.2, apart from two sites in Si₃N₄. Where we compared them, HSE06's gaps of such cells lay from about 1.5 eV under measured ones (SiO₂ and AlN) to about 1 over (Nb₂O₅), so whether a level near an edge is in a real film's gap isn't settled.", "check_against_measurements": "In HSE06, eleven vertical levels in amorphous oxides were 0.9 eV from measured absorption, photoemission and detrapping energies (root mean square), which misses our bar of 0.6, though an absorption also has the attraction that these leave out. The error in a change was 1.2 eV, against 2.1 for predicting none. HSE06's thermodynamic levels in two silicate glasses failed against redox potentials in melts: under 80% of pairs were in order, and changes were worse than predicting none. A melt compensates each charge and these cells don't, and the errors follow the defect's charge, by about 1 eV for each unit.", "warnings": ["Some of these results are doubtful; see the notes after them."], "definitions": "A level is the Fermi level at which two relaxed charges are equal in energy, whatever barrier lies between them. A vertical level keeps the atoms of its first charge, and has no attraction between electron and hole. Each method's edges are its own highest filled and lowest empty levels of the same cell with nothing added. They can be tail states, and they and the film's own traps can lie on the miscoordinated atoms that a fast quench leaves. U is the level at which a charge gains an electron less that at which it loses one. It is given only at sites where every carrier is on or beside the defect, and the spin on the Cd changes in both steps with no bond between anions made or broken, so its mean needn't be the difference of the mean levels. A carrier counts as spread if under about half of it lies in a sphere of 15 atoms' volume. So small a cell can't hold a shallow, hydrogen-like state. A state with no unpaired electron is spin-restricted. Each method has its own state of each charge, which is the lowest that it found, except that one with a spread carrier has to be 0.7 eV lower to count, and one with a carrier trapped elsewhere 0.5 eV. Charges that weren't tried can be lower, as the film itself can trap further carriers. A bond is any contact within 0.45 Å of the covalent radii's sum that no third atom bridges at over 80°. Formation energies have the Fermi level at the method's own valence edge, and exchange atoms with hcp Cd and Si. They leave out what the glass itself gained, where undoing the defect shows a gain. If the Cd held all the change, its formal valence would be the charge plus 4. An atom's spin or share is that in its Voronoi cell.", "charges_tried": ["0", "−1", "−2"], "site": "5 of 6", "place_angstrom": [11.41, 1.22, 6.86], "bonds_of_the_Si_that_was_there_in_r2scan": "O at 1.61, O at 1.61, O at 1.61, O at 1.64 Å", "the_host_cells_atoms_by_number_of_bonds_in_r2scan": {"O": {"2": 72}, "Si": {"4": 36}}, "structure_before_relaxing_made_from_the_r2scan_host": {"lattice_angstrom": [[11.877, -0.06, -0.297], [-0.068, 11.385, -0.465], [-0.317, -0.476, 11.243]], "positions_angstrom": {"O1": [5.76, 6.25, 10.24], "O2": [6.48, -0.36, 7.38], "O3": [9.84, 4.15, 0.96], "O4": [4.8, 6.81, 7.69], "O5": [5.25, 3.54, -0.12], "O6": [11.4, 9.49, 7.95], "O7": [1.22, 1.02, 10.57], "O8": [0.94, 4.47, 8.99], "O9": [3.06, 2.71, 9.34], "O10": [4.76, 6.53, 3.7], "O11": [6.75, 5.13, 1.15], "O12": [8.39, 1.08, 6.36], "O13": [3.46, 5.29, 9.33], "O14": [11.2, 0.19, 5.59], "O15": [4.84, 10.05, 8.8], "O16": [8.43, 9.53, -0.23], "O17": [0.31, 7.93, 6.27], "O18": [10.52, 5.15, 7.31], "O19": [1.69, 4.62, 3.09], "O20": [1.73, 10.85, 5.32], "O21": [11.64, 9.66, 3.37], "O22": [7.74, 4.56, 10.16], "O23": [7.79, 10.16, 4.8], "O24": [3.38, 1.71, 6.04], "O25": [1.14, 8.69, 1.66], "O26": [3.09, -0.08, 7.99], "O27": [7.16, 10.96, 9.42], "O28": [11.54, 10.78, 1.01], "O29": [11.13, 3.67, 3.34], "O30": [5.88, 9.14, 3.41], "O31": [1.48, 3.14, 5.09], "O32": [8.21, 7.13, 0.59], "O33": [2.55, 6.49, 1.58], "O34": [5.38, 1.32, 9.15], "O35": [4.0, 4.14, 4.92], "O36": [0.9, 0.68, 3.74], "O37": [10.39, 8.42, 1.27], "O38": [9.08, 2.22, 2.79], "O39": [0.43, 2.06, 1.6], "O40": [10.5, 5.2, 9.89], "O41": [5.85, 4.47, 8.34], "O42": [8.43, 3.48, 5.41], "O43": [0.14, 6.98, 8.76], "O44": [8.76, 6.06, 5.4], "O45": [2.18, 11.55, 1.0], "O46": [9.72, 10.61, 9.69], "O47": [0.37, 5.49, 5.24], "O48": [2.37, 10.06, 9.78], "O49": [11.27, 2.87, 10.47], "O50": [2.61, 6.65, 6.09], "O51": [4.87, 4.12, 2.52], "O52": [2.78, 4.05, 7.15], "O53": [8.74, 4.79, 3.16], "O54": [9.83, 7.63, 7.18], "O55": [2.08, 3.88, 0.6], "O56": [8.58, 0.67, 0.89], "O57": [3.46, 8.61, 2.96], "O58": [8.94, 10.24, 7.17], "O59": [8.21, 9.15, 2.38], "O60": [2.93, 8.65, 7.65], "O61": [7.23, 0.16, 3.11], "O62": [4.5, 8.36, 5.51], "O63": [6.49, 4.88, 4.53], "O64": [12.04, 5.45, 0.88], "O65": [10.86, 0.6, 8.24], "O66": [10.53, 2.55, 6.63], "O67": [8.22, 3.13, 7.99], "O68": [8.02, 5.79, 7.86], "O69": [1.38, 7.4, 3.87], "O70": [1.12, 1.52, 7.31], "O71": [4.06, 1.26, -0.15], "O72": [6.72, 2.42, 1.75], "Si73": [2.38, 0.64, 6.76], "Si74": [1.17, 6.89, 5.38], "Si75": [8.08, 4.83, 4.62], "Si76": [5.0, 4.93, 3.92], "Si77": [8.91, 2.57, 6.63], "Si78": [0.38, 11.02, 4.43], "Si79": [1.68, 5.13, 1.58], "Si80": [2.34, -0.01, 11.17], "Si81": [4.96, 5.73, 8.9], "Si82": [0.97, 2.71, 0.21], "Si83": [2.16, 7.78, 2.51], "Si84": [0.64, 4.23, 4.26], "Si85": [2.52, 4.12, 8.73], "Si86": [3.27, 9.99, 8.44], "Si87": [7.87, 1.35, 2.16], "Si88": [11.62, 9.34, 1.76], "Si89": [11.41, 7.98, 7.39], "Si90": [5.91, 3.77, 1.33], "Si91": [10.19, 10.55, 8.15], "Si92": [8.62, 11.03, -0.79], "Si93": [7.47, 4.44, 8.57], "Si94": [5.99, -0.18, 8.91], "Si95": [4.7, 8.15, 3.91], "Si96": [9.28, 6.15, 6.92], "Si97": [3.75, 7.59, 6.74], "Si98": [-0.37, 5.43, 8.9], "Si99": [9.73, 3.69, 2.53], "Si100": [0.83, 0.6, 2.14], "Si101": [4.27, 1.99, 10.14], "Si102": [7.25, 6.03, -0.09], "Si103": [7.87, 10.96, 6.2], "Si104": [8.8, 8.56, 1.0], "Si105": [10.65, 4.21, 11.17], "Si106": [7.23, 10.04, 3.3], "Si107": [2.95, 3.27, 5.77], "Cd108": [11.41, 1.22, 6.86]}}, "gap_in_hse06_ev": 7.45, "gap_in_r2scan_ev": 6.3, "levels": [{"charges": "0/−1", "above_valence_edge_in_hse06_ev": 3.39, "below_conduction_edge_in_hse06_ev": 4.06, "above_valence_edge_in_r2scan_ev": 1.97, "notes_on_hse06": ["Here the spin changes on the atoms beside the Cd, and hardly on the Cd itself."]}, {"charges": "−1/−2", "above_valence_edge_in_hse06_ev": 3.47, "below_conduction_edge_in_hse06_ev": 3.98, "above_valence_edge_in_r2scan_ev": 2.97, "notes_on_hse06": ["Here the spin changes on the atoms beside the Cd, and hardly on the Cd itself."]}], "vertical_levels": [{"from_charge": "0", "to_charge": "−1", "above_valence_edge_in_hse06_ev": 7.35, "below_conduction_edge_in_hse06_ev": 0.1}, {"from_charge": "−1", "to_charge": "0", "above_valence_edge_in_hse06_ev": 1.43, "below_conduction_edge_in_hse06_ev": 6.02}, {"from_charge": "−1", "to_charge": "−2", "above_valence_edge_in_hse06_ev": 4.36, "below_conduction_edge_in_hse06_ev": 3.09}, {"from_charge": "−2", "to_charge": "−1", "above_valence_edge_in_hse06_ev": 2.66, "below_conduction_edge_in_hse06_ev": 4.78}], "states_in_hse06": [{"charge": "0", "unpaired_electrons": 0, "carriers": "on or beside the defect", "lowest_of_the_charges_tried_at_fermi_levels": "below 3.39 eV", "formation_energy_in_r2scan_ev": 10.24, "bonds_of_the_added_Cd": "O at 2.02, O at 2.04, O at 2.36 Å", "new_bonds_between_anions": ["O14–O70 at 1.45 Å"], "other_minima": [{"uncorrected_energy_over_this_in_hse06_ev": 0.22, "unpaired_electrons": 0}, {"uncorrected_energy_over_this_in_hse06_ev": 0.85, "unpaired_electrons": 2}, {"uncorrected_energy_over_this_in_hse06_ev": 1.81, "unpaired_electrons": 0}], "unpaired_electrons_tried_in_either_method": [0, 2], "starts": {"HSE06": 4, "r²SCAN": 17}, "largest_force_ev_per_angstrom": 0.036, "relaxed_positions_of_atoms_that_moved_over_0.15_angstrom": {"O10": [4.53, 6.55, 3.61], "O12": [8.21, 0.98, 6.17], "O14": [11.79, 0.13, 5.82], "O16": [8.09, 9.46, -0.02], "O18": [10.67, 5.08, 7.5], "O20": [2.12, 10.69, 4.97], "O23": [7.71, 9.98, 4.86], "O32": [8.33, 6.98, 0.55], "O38": [9.2, 2.1, 2.78], "O40": [10.61, 5.34, 10.05], "O42": [7.69, 3.33, 5.3], "O44": [8.96, 5.72, 5.45], "O46": [9.53, 10.06, 9.71], "O48": [2.26, 10.11, 9.68], "O51": [4.99, 4.08, 2.6], "O53": [8.68, 4.62, 3.19], "O59": [8.17, 8.87, 2.52], "O61": [7.36, 0.02, 3.1], "O63": [6.48, 5.35, 4.47], "O64": [12.02, 5.43, 1.04], "O65": [10.67, 0.65, 8.91], "O66": [10.1, 2.84, 6.17], "O67": [8.02, 2.98, 7.87], "O68": [8.11, 5.66, 7.87], "O70": [0.9, 1.0, 6.79], "Si73": [2.5, 0.47, 6.53], "Si77": [8.57, 2.52, 6.38], "Si78": [0.64, 10.96, 4.32], "Si92": [8.5, 10.84, -0.74], "Si96": [9.4, 5.98, 6.97], "Si98": [-0.27, 5.55, 9.05], "Cd108": [11.23, 2.2, 7.75]}}, {"charge": "−1", "unpaired_electrons": 1, "carriers": "on or beside the defect", "lowest_of_the_charges_tried_at_fermi_levels": "above 3.39 eV and below 3.47 eV", "formation_energy_in_r2scan_ev": 12.21, "correction_included_in_hse06_ev": 0.29, "bonds_of_the_added_Cd": "O at 2.00, O at 2.01, O at 2.11, O at 2.12 Å", "atoms_with_most_spin": [{"atom": "O14", "spin": 0.24, "from_the_added_atom_angstrom": 2.1, "bonds": "Si at 1.58, Cd at 2.12 Å"}, {"atom": "O70", "spin": 0.22, "from_the_added_atom_angstrom": 2.0, "bonds": "Si at 1.60, Cd at 2.00 Å"}, {"atom": "O66", "spin": 0.21, "from_the_added_atom_angstrom": 2.0, "bonds": "Si at 1.58, Cd at 2.01 Å"}, {"atom": "O65", "spin": 0.14, "from_the_added_atom_angstrom": 2.1, "bonds": "Si at 1.57, Cd at 2.11 Å"}], "unpaired_electrons_tried_in_either_method": [1], "starts": {"HSE06": 3, "r²SCAN": 12}, "largest_force_ev_per_angstrom": 0.03, "relaxed_positions_of_atoms_that_moved_over_0.15_angstrom": {"O2": [6.43, -0.5, 7.44], "O6": [11.33, 9.57, 7.83], "O7": [1.22, 1.17, 10.49], "O8": [1.03, 4.59, 9.1], "O9": [3.16, 2.83, 9.42], "O10": [4.52, 6.56, 3.56], "O12": [8.15, 0.99, 6.23], "O14": [11.15, 0.3, 5.24], "O16": [8.27, 9.51, -0.15], "O18": [10.66, 5.12, 7.48], "O23": [7.67, 10.01, 4.82], "O26": [3.49, -0.25, 7.66], "O36": [1.14, 0.59, 3.59], "O40": [10.59, 5.35, 10.05], "O42": [7.58, 3.38, 5.43], "O43": [0.14, 7.11, 8.83], "O44": [8.89, 5.74, 5.49], "O45": [2.14, 11.47, 0.76], "O46": [9.66, 10.35, 9.67], "O48": [2.26, 10.22, 9.48], "O53": [8.63, 4.6, 3.26], "O59": [8.19, 9.01, 2.43], "O63": [6.43, 5.36, 4.48], "O64": [12.02, 5.46, 1.06], "O65": [10.58, 0.8, 8.52], "O66": [9.98, 2.9, 6.17], "O67": [7.99, 2.97, 7.98], "O68": [8.11, 5.66, 7.92], "O70": [1.48, 1.4, 7.58], "Si73": [2.53, 0.59, 6.68], "Si75": [7.9, 4.76, 4.68], "Si77": [8.47, 2.52, 6.48], "Si80": [2.29, 0.06, 10.98], "Si96": [9.38, 6.0, 6.99], "Si98": [-0.29, 5.55, 9.05], "Cd108": [11.44, 1.68, 6.82]}}, {"charge": "−2", "unpaired_electrons": 0, "lowest_of_the_charges_tried_at_fermi_levels": "above 3.47 eV", "formation_energy_in_r2scan_ev": 15.17, "correction_included_in_hse06_ev": 1.39, "bonds_of_the_added_Cd": "O at 2.08, O at 2.10, O at 2.13, O at 2.17 Å", "unpaired_electrons_tried_in_either_method": [0], "starts": {"HSE06": 2, "r²SCAN": 8}, "largest_force_ev_per_angstrom": 0.018, "relaxed_positions_of_atoms_that_moved_over_0.15_angstrom": {"O2": [6.41, -0.49, 7.43], "O5": [5.36, 3.43, -0.02], "O8": [1.05, 4.57, 9.1], "O9": [3.18, 2.81, 9.45], "O10": [4.5, 6.56, 3.57], "O12": [8.14, 0.99, 6.22], "O14": [11.01, 0.15, 5.34], "O16": [8.16, 9.49, -0.05], "O18": [10.68, 5.09, 7.47], "O21": [11.77, 9.63, 3.3], "O23": [7.65, 10.0, 4.84], "O24": [3.5, 1.73, 5.94], "O26": [3.33, -0.15, 7.79], "O38": [9.23, 2.08, 2.77], "O40": [10.6, 5.33, 10.04], "O42": [7.46, 3.36, 5.41], "O44": [8.88, 5.71, 5.47], "O46": [9.59, 10.15, 9.69], "O48": [2.27, 10.16, 9.61], "O53": [8.64, 4.53, 3.26], "O54": [9.85, 7.48, 7.12], "O59": [8.18, 8.91, 2.5], "O61": [7.34, 0.03, 3.07], "O63": [6.46, 5.4, 4.41], "O64": [12.03, 5.46, 1.04], "O65": [10.52, 0.72, 8.65], "O66": [9.9, 3.01, 6.1], "O67": [7.93, 2.95, 7.95], "O68": [8.13, 5.63, 7.91], "O70": [1.47, 1.68, 7.52], "O72": [6.84, 2.38, 1.85], "Si75": [7.89, 4.72, 4.67], "Si77": [8.45, 2.54, 6.43], "Si92": [8.54, 10.88, -0.77], "Si96": [9.4, 5.95, 6.97], "Si98": [-0.27, 5.52, 9.04], "Cd108": [11.29, 1.65, 6.89]}}], "notes_on_the_results": {"warnings": ["HSE06 often shares a hole between two O in silica, as at five of our six sites of Al there, where spin resonance finds it on one."]}}